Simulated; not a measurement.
{"material": "amorphous Al₀.₉Y₀.₁O₀.₉₁N₀.₃₉ on 4H-SiC", "family": "amorphous insulators on GaN and silicon carbide", "design": {"channel": "4H-SiC", "host": "Al", "guest": "Y", "share": 0.1, "nitrogen": 0.3}, "what": "band alignment of amorphous Al₀.₉Y₀.₁O₀.₉₁N₀.₃₉ on 4H-SiC(0001)", "method": "The line-up is the mean of 10 stacks in r²SCAN, and the insulator's edges are the median of 6 vibrating cells in dielectric-dependent PBE0. All were quenched with the learned potential PET-MAD. The channel's edges are HSE06's, with spin–orbit coupling. The code is our DFT code, but for the channel's lattice and spin–orbit shift and the permittivity, which are VASP's. The interfaces are abrupt, with no interlayer. A stack has a gap if r²SCAN gives it over 0.3 eV at its one k-point. The others are averaged in, and the barriers are unsound if they are the majority. VASP is version 6.6.1, in our patched build r9 for the channel, and our patched build r10 for the permittivity. Stacks and cells of the glass are tested by their structures, with limits of our own, and those that fail are left out of the means. A stack fails if no chain of bonds leads through its insulator, if it holds a molecule of N₂, or if it partly crystallised. A cell of the glass fails for either of the last two reasons, and also counts as partly crystallised if neighbouring cations' bond-order vectors q₆ overlap by over 0.5 on average. One with a bond between two anions is also run in r²SCAN on 2×2×2 k-points, and fails unless it has a gap of at least 0.5 eV there. Any that fail several tests are counted under only one. The method's own check against measurements was made without these tests. PET-MAD gives forces in two ways, as the gradient of its energy and by a quicker direct prediction, which needn't agree with it. The glass alone was quenched with the gradient. The stacks, and the glasses in the method's own check against measurements, were quenched with the direct forces. On average, the middles of the stacks' films are 93% as dense as the glass. The optical permittivity is from r²SCAN in VASP.", "check_against_measurements": {"summary": "Barriers for holes were compared with 18 photoemission values from three groups, mostly of simple oxides on GaN. A change of insulator within one group's values was 0.63 eV off, against 1.03 eV for predicting no change, but among the metal oxides alone it was hardly better than predicting no change. Barriers for electrons failed the same check (1.6 eV off, no better than no change), and oxynitrides, the interface's own dipole and the other properties are unchecked.", "properties": {"barrier for holes": {"bar": "missed, with an error in a change of 0.63 eV, where 0.5 was allowed and predicting no change gives 1.03", "least_change_taken_as_resolved": "0.65 eV"}}, "failed": {"barrier for electrons": "an error in a change of 1.63 eV, against a bar of 0.50 and 1.60 for predicting no change"}}, "known_limit": "Against 12 measured cases on GaN and SiC, ten of this method's conduction edges were within about 0.8 eV, as often high as low. MgO's was about 3 eV too low, and that of an oxide of Al and Ti 1.5 eV too high. So a change in the barrier for electrons between insulators was no better than predicting none.", "caveats": ["By our own rule, a cell is partly crystallised if its cations' strongest Bragg peak is over half a perfect crystal's. Glassy ones have 0.15 to 0.4 of it, and some lie between.", "The hybrid's gaps of these glasses can miss those of real films by about 2 eV either way. Silica's is 9.9 eV against a measured 8.9 (Afanas'ev and Stesmans, 2000), and MgO's barriers on GaN are 2.3 eV for holes and 0.1 for electrons, against a measured 1.2 and 2.8 (Supardan and colleagues, 2019)."], "against_photoemission": "This very pair wasn't compared. In the check's Al₂O₃ on 4H-SiC, the insulator's conduction edge over the channel's valence edge is 0.82 eV below one group's measured value, and the barrier for holes is 0.71 eV above one group's measured value. Nitrogen moves the valence edge, and this design may miss by another amount.", "percent_of_stacks_with_a_gap": 100.0, "channel_gap_ev": 3.137, "values": {"electron_barrier_ev": 0.466, "hole_barrier_ev": 1.578, "insulator_gap_ev": 5.181, "density_g_cm3": 3.311, "optical_permittivity": 3.376}, "standard_errors_of_sampling": {"electron_barrier_ev": 0.115, "hole_barrier_ev": 0.127, "insulator_gap_ev": 0.113, "density_g_cm3": 0.044, "optical_permittivity": 0.03}, "tests_of_the_structures": {"stacks": {"calculated": 10, "passed": 10}, "cells_of_the_glass": {"calculated": 6, "passed": 6}}, "definitions": "The barrier for holes is the channel's valence edge less the insulator's, and that for electrons is the insulator's conduction edge less the channel's. By our own rule, the glass's valence edge passes over one filled level for every 20 anions, which in oxides usually puts it 0.2 to 0.7 eV under the highest, and with nitrogen can put it further. Its conduction edge passes over up to as many empty levels that are spread over fewer than ten atoms.", "run_times": ["r²SCAN and HSE06 on the channel's crystal in our DFT code (8 atoms): 8 s on 16 vCPUs (Intel Xeon).", "melt and quench of the insulator on the channel with PET-MAD, 10 runs (296 atoms): 1,371 to 2,612 s each on 16 vCPUs (AMD EPYC).", "r²SCAN relaxation of the stack in our DFT code, 10 runs (392 atoms): 145 to 282 s each on 16 vCPUs (AMD EPYC).", "melt, quench and vibrations of the glass with PET-MAD, on its energy's gradient, 6 runs (129 atoms): 4,105 to 6,930 s each on 4 vCPUs (AMD EPYC).", "r²SCAN relaxation of the glass in our DFT code, 6 runs (129 atoms): 96 to 263 s each on 16 vCPUs (AMD EPYC, Intel Xeon).", "levels of the glass in our DFT code, once with HSE06 and twice with dielectric-dependent PBE0, 6 runs (129 atoms): 146 to 419 s each on 16 vCPUs (AMD EPYC, Intel Xeon)."]}